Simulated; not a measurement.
{"formula": "CaPd3Sb2", "space_group": "C2/m", "property": "Bader charges", "method": {"name": "r²SCAN, with Bader's analysis of the density", "program": "our DFT code", "known_error": "In our tests on over 100 crystals, our DFT code's and VASP's mean charges of an element differed by 0.01 e in the median, and by about 0.3 e at most, in perchlorates, where our DFT code's match a calculation with all the electrons."}, "notes": ["Sites are numbered by element in the order of the structure's list, and are given only where an element's atoms differ by 0.05 e or more.", "A Bader charge is not an oxidation state: in a salt it's usually smaller, and in an alloy it also counts how the atoms share the space.", "Our own script averages the atoms' charges, and gives any maximum of the density on a bond between two like atoms of a non-metal or metalloid to those atoms.", "Electrons between the atoms, as in an electride, count as an atom's unless the density has a maximum there.", "The values leave out spin–orbit coupling."], "caution": "The crystal's structure or ground state is in some doubt; see the notes after the results.", "values": {"mean_charges_e": {"Ca": 1.42, "Pd": -0.5, "Sb": 0.03}, "charges_of_unlike_sites_e": {"Pd1": -0.47, "Pd2": -0.5, "Pd3": -0.52, "Sb1": 0.16, "Sb2": -0.1}, "mean_basin_volumes_Å3": {"Ca": 13.8, "Pd": 19.9, "Sb": 23.9}}, "structure": {"cell": {"a": 16.342, "b": 4.531, "c": 6.746, "beta": 104.02}, "sites": [["Ca", "4i", 0.1196, 0, 0.1597], ["Pd", "4i", 0.0701, 0, 0.6746], ["Pd", "4i", 0.3061, 0, 0.0924], ["Pd", "4i", 0.3617, 0, 0.5087], ["Sb", "4i", 0.232, 0, 0.6986], ["Sb", "4i", 0.4849, 0, 0.2218]], "relaxed_in": "r²SCAN", "starting_structure": "a calculated one from the Alexandria database"}, "ground_state": {"method": "r²SCAN", "program": "our DFT code", "energy_above_hull_meV_per_atom": 38, "magnetic_order": "none"}, "notes_on_the_results": {"notes": ["The remaining notes are on the crystal's structure and ground state.", "The crystal lies 38 meV per atom above another structure of this formula, one from Alexandria in space group C2/m too but with its atoms arranged differently."]}, "run_times": {"this_property": ["Our DFT code, r²SCAN single point with Bader charges (12 atoms, 405 k-points): 12 s on 16 vCPUs (AMD EPYC)."]}}